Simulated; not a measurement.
{"formula": "GaS", "space_group": "P-6m2", "property": "point defect", "of": {"defect": "N on S's site", "site": ["S", "2i", "2/3", "1/3", 0.1475]}, "method": {"name": "HSE06 supercell at one k-point, with the atoms held where r²SCAN+rVV10 left them after a search in PBEsol, and corrected for its size", "program": "VASP 6.6.1, with our DFT code for the band gap and the permittivities, and pydefect 0.10.1 for the correction"}, "notes": ["Only the nearest neighbours are listed, so longer bonds may be left out.", "The remaining notes are on the crystal's structure and ground state.", "The gap in r²SCAN+rVV10 is typically 20 to 30% too narrow, by our tests."], "caution": "Some of these results are doubtful; see the notes after them.", "structure": {"cell": {"a": 3.58, "c": 15.522}, "sites": [["Ga", "2g", 0, 0, 0.0785], ["Ga", "2h", "1/3", "2/3", 0.4215], ["S", "2g", 0, 0, 0.3525], ["S", "2i", "2/3", "1/3", 0.1475]], "relaxed_in": "r²SCAN+rVV10", "starting_structure": "a calculated one from the Alexandria database"}, "values": {"host_band_gap_eV": 2.4, "stable_charges": [0, -1], "transition_levels": [{"charges": "0/-1", "above_valence_band_eV": 0.59, "below_conduction_band_eV": 1.81}]}, "ground_state": {"method": "r²SCAN+rVV10", "program": "our DFT code", "energy_above_hull_meV_per_atom": 0, "magnetic_order": "none"}, "notes_on_the_results": {"notes": ["Charges from +1 to −1 were calculated, in a supercell of 56 atoms whose images lie 9.5 Å apart. There, at one mean-value k-point, away from Γ, VASP relaxed ten defect structures with PBEsol, and then, with r²SCAN+rVV10, the best at each charge that the defect held. A relaxation stops, often at its first step in the second functional, once it is predicted to gain under 4 meV more in the first or 8 meV in the second, and that gain is counted. One that runs out of steps may have up to 50 meV left. The size correction (after Kumagai and Oba) uses a static permittivity of 5.4 to 9.5 by axis. Of two sites it is on the one that is lowest at a charge of −1, by 0.02 eV in PBEsol. Its other charges were started only there, and on another site its levels may differ.", "VASP then ran HSE06 on three of the defect's structures and on the perfect cell, with the atoms held. Those are the states that were stable in r²SCAN or might become so, and the hybrid hasn't tested any other charge. The valence-band top is the perfect cell's highest level, moved by r²SCAN's step from its k-point to the true top, and the gap of 2.4 eV is HSE06's by our DFT code.", "As the Fermi level rises through the gap, the defect's charge goes from 0 to −1. (0/−1) lies 0.59 eV above the valence-band top and 1.81 eV below the conduction-band bottom. No positive state was found to be stable in the gap (though the crossing (+1/0) lies only 0.45 eV inside the valence band).", "Counting from the valence-band top, the study from r²SCAN+rVV10's energies, in the same gap, has (0/−1) at 0.58 eV.", "At a charge of −1, it has 3 Ga at 1.92 Å, where S had 3 Ga at 2.33 Å, and lies 0.4 Å off the site. At a charge of 0, with one unpaired electron and 58% of the atoms' spin on one N, it has 3 Ga at 1.93 Å, where S had 3 Ga at 2.33 Å, and lies 0.6 Å off the site."], "on_the_method": {"known_error": "Only two deep acceptors' levels were checked, which were 0.06 and 0.13 eV deeper than measured."}}, "run_times": {"this_property": ["Our DFT code, r²SCAN single point, 2 runs (8 atoms): 7 s (98 k-points) and 10 s (363 k-points) on 4 vCPUs (AMD EPYC).", "Our DFT code, r²SCAN single point with band energies, 2 runs (8 atoms, 98 k-points): 8 s (bands at 12 k-points) and 11 s (bands at 53 k-points) on 4 vCPUs (AMD EPYC).", "Our DFT code, HSE06 single point with band energies (8 atoms, 98 k-points, bands at 3 k-points): 39 s on 16 vCPUs (AMD EPYC).", "Our DFT code, r²SCAN single point with band energies (8 atoms, 128 k-points, bands at 4 k-points): 9 s on 4 vCPUs (Intel Xeon).", "Our DFT code, r²SCAN DFPT Γ-point phonons, permittivity and Born charges with their ground state (8 atoms, 128 k-points, further k-points of its own for the field's response): 27 s on 16 vCPUs (AMD EPYC).", "pydefect, finite-size charge corrections, 11 runs: 2 s each on 4 vCPUs, summing to 22 s.", "Its runs, timed or not, include those on the perfect crystal, and the semilocal search for the defect's structures."]}}